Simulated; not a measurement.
{"material": "amorphous SiO₂/largely crystalline HfO₂ with an oxide layer of Ra", "family": "dipole layers between amorphous silica and largely crystalline hafnia", "design": {"dopant": "Ra", "codopant": null, "share": 50}, "added_cations_1e14_per_cm2": {"Ra": 7.26}, "method": "Learned potentials made this structure. NEP89 quenched the two films, and PET-MAD relaxed them, and then, with every mass set to 25 u, melted the middle of the stack at 5000 K, held it at 3200 K for 4.5 ps, cooled it to 1400 K in 9 ps and then to 100 K, and relaxed it. r²SCAN at 500 eV (PAW, Γ point, dipole correction) then relaxed it for up to 12 steps, towards 0.12 eV/Å. Atoms tagged 0 stayed where the potentials put them, and those tagged 2 moved as one body. The undoped stacks' and crystalline oxides' values were calculated beforehand in the DFT code, with the same PAW files. A threshold shift is the vacuum step of a blank, which is the same stack with a layer of HfO₂, less this stack's.", "check_against_measurements": "This method missed its check: for six elements, differences between mean shifts were 0.32 V off, where 0.25 was allowed and predicting no change gives 0.44. That supports a large change's direction, and not its size. The other quantities are unchecked. No measured shift was compared for Ra.", "limits": "There is no silicon channel, gate metal or fixed charge, and the layer was put at the interface by hand. The potentials have no explicit long-range electrostatics. PET-MAD's energies favour large dipoles more than r²SCAN's do, so it probably exaggerates differences between layers. The slab's free faces can set its gap. The melt's height is fixed by an assumed volume for each oxide, which the added thickness mostly repeats.", "note": "This is one small glass. Its step scatters from glass to glass by 0.6 to 1.2 V, depending on the layer, so only the mean of many is a prediction. A state's shares are as the DFT code divides it among the atoms, and another division would give other shares.", "zero_of_the_shifts": "The blank only adds HfO₂ to HfO₂, which should shift nothing, yet its vacuum step lies 0.26 ± 0.05 V from that of the stack with no layer, for an unknown cause. So the zero of these shifts is unsure by about that much, and those from the blank were mostly more negative than the measured ones.", "threshold_shift_of_all_cells_V": {"mean": -1.057, "standard_error": 0.083, "cells": 127, "mean_from_the_stack_with_no_layer": -0.793}, "r2SCAN": {"vacuum_step_hafnia_less_silica_eV": 0.461, "slab_gap_eV": 3.325, "highest_filled_state_shares": {"Si": 0.0, "O": 0.92, "Hf": 0.02, "Ra": 0.06}, "lowest_empty_state_shares": {"Si": 0.33, "O": 0.65, "Hf": 0.0, "Ra": 0.02}, "threshold_shift_V": -1.312, "largest_force_left_eV_per_angstrom": 0.049, "dopants": {"Ra": {"effective_coordination_number": 6.21, "oxygen_bond_angstrom": 2.844, "share_of_its_oxygens_on_Si": 0.24, "share_of_its_oxygens_on_Hf": 0.78}}, "Si_O_Si_bridges": 45, "oxygens_on_one_Si": 5, "O_O_bonds": 0}, "structure_from_the_learned_potentials": {"cell_angstrom": [10.5, 10.5, 30.0], "elements": "Si O Si O O O O O O Si O O O O Si Si O Si O Si O O O O Si O Si Si O O Si O O Si Si Si O O O Si O Si O O O Si Si Si Si O O O O O O O O O O O Si Si O O Si O O Si O O O O O O O Hf Hf O O Hf O O O Hf O O Hf O Hf O O Hf O Hf O O Hf Hf O O Hf O O Hf O O O O Hf Hf Hf O O O O O Hf O Hf O O O O O O O O Hf Hf O O O Hf Hf Hf O O O O O O Hf Hf O O Ra O O Ra O O O Ra Ra Ra O Ra Ra O Ra", "tags": "0001010000110101000111100111100111110110010100100001100100011101111000111121211111212121212121111122121121212222111221222221121112212212122212221111111111111111", "positions_angstrom": [[9.522, 5.212, 6.393], [1.116, 10.161, 7.604], [8.882, 2.516, 6.387], [7.023, 0.283, 12.63], [2.77, 6.05, 5.561], [2.096, 6.423, 12.222], [8.828, 3.955, 5.61], [6.67, 3.954, 8.959], [2.35, 8.626, 5.679], [1.227, 9.735, 6.014], [0.344, 7.889, 12.716], [10.0, 5.445, 12.431], [7.623, 1.512, 6.12], [2.479, 9.137, 11.602], [9.323, 7.994, 6.333], [3.289, 4.462, 9.13], [2.025, 3.406, 5.299], [4.542, 7.228, 8.844], [2.175, 1.933, 7.349], [3.56, 9.732, 10.521], [8.056, 2.701, 12.686], [0.644, 1.835, 9.374], [4.726, 10.438, 11.411], [5.944, 7.46, 8.025], [6.15, 8.318, 6.645], [4.305, 8.422, 9.914], [9.035, 5.397, 11.147], [9.998, 7.82, 9.445], [2.813, 0.258, 9.504], [8.635, 5.38, 7.761], [1.447, 2.0, 5.892], [8.536, 1.065, 10.61], [6.164, 2.587, 10.966], [8.391, 1.149, 12.245], [0.711, 6.294, 13.163], [0.671, 3.189, 10.264], [1.71, 0.561, 5.171], [4.18, 3.141, 9.437], [6.962, 9.48, 10.369], [3.375, 7.465, 6.129], [9.518, 6.581, 5.551], [6.8, 3.607, 12.118], [7.717, 8.217, 6.226], [4.191, 5.783, 9.544], [3.365, 7.484, 7.755], [2.111, 4.739, 6.275], [1.541, 7.849, 11.55], [8.258, 4.146, 8.736], [6.875, 0.624, 7.286], [3.033, 4.495, 7.57], [9.944, 7.774, 7.839], [5.774, 3.994, 13.241], [0.6, 2.965, 11.777], [5.924, 9.937, 6.738], [8.842, 2.826, 7.984], [9.555, 9.279, 9.947], [4.935, 7.755, 5.674], [0.576, 4.932, 6.773], [10.242, 9.147, 5.645], [0.997, 7.589, 10.049], [8.263, 10.218, 9.738], [5.726, 2.701, 9.398], [5.98, 1.523, 8.278], [9.063, 6.72, 10.237], [6.155, 9.641, 11.793], [9.447, 4.163, 10.027], [5.996, 8.373, 12.713], [1.67, 0.915, 8.502], [10.326, 1.927, 6.015], [8.086, 10.448, 8.131], [1.807, 4.265, 9.804], [4.082, 8.842, 15.595], [0.503, 3.499, 19.902], [2.894, 2.425, 18.217], [1.423, 4.702, 24.824], [5.685, 9.315, 16.8], [8.428, 6.146, 23.294], [5.759, 3.591, 19.876], [8.358, 3.585, 20.55], [10.119, 5.224, 20.419], [2.699, 5.528, 17.134], [7.169, 5.98, 18.765], [6.671, 2.311, 22.818], [2.51, 9.312, 16.765], [1.416, 2.258, 24.762], [9.345, 8.876, 17.371], [3.172, 3.554, 24.401], [1.269, 6.029, 21.136], [6.673, 3.561, 24.405], [1.552, 0.42, 16.006], [4.926, 9.952, 24.821], [10.142, 1.905, 20.699], [10.17, 7.554, 22.803], [3.925, 0.738, 18.758], [9.134, 6.002, 16.339], [2.832, 3.08, 14.852], [8.432, 0.157, 17.676], [6.804, 5.172, 20.535], [6.676, 10.281, 23.008], [8.429, 9.958, 24.819], [0.847, 1.602, 17.497], [3.176, 5.025, 23.009], [1.257, 0.906, 21.182], [8.14, 7.266, 17.521], [10.173, 10.28, 22.997], [8.4, 0.87, 21.187], [3.171, 2.304, 22.813], [6.999, 9.047, 18.385], [4.926, 0.895, 23.299], [10.176, 8.807, 24.387], [1.424, 0.892, 23.286], [10.165, 2.308, 22.807], [10.271, 6.174, 18.698], [10.06, 0.838, 18.96], [9.525, 1.445, 16.546], [8.424, 2.266, 24.77], [4.926, 6.143, 23.297], [7.188, 10.453, 16.052], [3.177, 8.806, 24.391], [6.686, 7.559, 22.812], [3.18, 7.552, 22.808], [3.178, 10.277, 23.0], [4.92, 4.704, 24.829], [0.845, 3.605, 16.89], [6.722, 7.6, 16.134], [1.426, 7.51, 24.756], [5.025, 0.886, 20.563], [0.707, 5.87, 16.824], [6.81, 2.003, 20.514], [8.436, 7.515, 24.769], [6.675, 5.031, 23.015], [7.231, 1.452, 18.683], [8.424, 0.899, 23.292], [1.425, 6.138, 23.29], [3.238, 3.725, 16.635], [4.919, 2.261, 24.774], [8.477, 6.198, 21.173], [4.931, 7.511, 24.767], [8.425, 4.709, 24.826], [10.175, 5.025, 23.005], [5.114, 6.039, 21.141], [6.681, 8.808, 24.397], [10.171, 3.555, 24.397], [1.427, 9.952, 24.811], [2.052, 10.497, 18.482], [0.74, 8.815, 20.359], [5.154, 3.814, 16.252], [0.899, 5.85, 14.651], [4.922, 6.492, 14.214], [9.576, 0.589, 13.119], [1.303, 7.816, 16.757], [4.151, 9.16, 18.312], [3.134, 4.146, 20.445], [8.983, 9.019, 14.494], [0.346, 2.731, 14.227], [7.525, 4.982, 11.52], [5.68, 8.627, 20.576], [7.519, 3.695, 17.048], [4.771, 0.751, 17.009], [4.867, 1.655, 14.34]]}, "structure_after_r2SCAN": {"cell_angstrom": [10.5, 10.5, 30.0], "elements": "Si O Si O O O O O O Si O O O O Si Si O Si O Si O O O O Si O Si Si O O Si O O Si Si Si O O O Si O Si O O O Si Si Si Si O O O O O O O O O O O Si Si O O Si O O Si O O O O O O O Hf Hf O O Hf O O O Hf O O Hf O Hf O O Hf O Hf O O Hf Hf O O Hf O O Hf O O O O Hf Hf Hf O O O O O Hf O Hf O O O O O O O O Hf Hf O O O Hf Hf Hf O O O O O O Hf Hf O O Ra O O Ra O O O Ra Ra Ra O Ra Ra O Ra", "tags": "0001010000110101000111100111100111110110010100100001100100011101111000111121211111212121212121111122121121212222111221222221121112212212122212221111111111111111", "positions_angstrom": [[9.522, 5.212, 6.393], [1.116, 10.161, 7.604], [8.882, 2.516, 6.387], [6.905, 0.378, 12.614], [2.77, 6.05, 5.561], [1.98, 6.512, 12.321], [8.828, 3.955, 5.61], [6.67, 3.954, 8.959], [2.35, 8.626, 5.679], [1.227, 9.735, 6.014], [0.148, 7.944, 12.676], [9.941, 5.45, 12.373], [7.623, 1.512, 6.12], [2.371, 9.168, 11.569], [9.323, 7.994, 6.333], [3.292, 4.455, 9.134], [2.025, 3.406, 5.299], [4.542, 7.228, 8.844], [2.175, 1.933, 7.349], [3.51, 9.713, 10.532], [8.029, 2.748, 12.638], [0.651, 1.845, 9.357], [4.659, 10.409, 11.425], [5.944, 7.46, 8.025], [6.15, 8.318, 6.645], [4.255, 8.409, 9.905], [8.962, 5.408, 11.115], [9.95, 7.825, 9.456], [2.812, 0.253, 9.482], [8.635, 5.38, 7.761], [1.447, 2.0, 5.892], [8.471, 1.094, 10.593], [6.102, 2.616, 10.974], [8.308, 1.174, 12.246], [0.541, 6.376, 13.181], [0.709, 3.173, 10.294], [1.71, 0.561, 5.171], [4.171, 3.125, 9.39], [6.904, 9.514, 10.368], [3.375, 7.465, 6.129], [9.518, 6.581, 5.551], [6.744, 3.639, 12.129], [7.717, 8.217, 6.226], [4.203, 5.774, 9.521], [3.365, 7.484, 7.755], [2.111, 4.739, 6.275], [1.41, 7.895, 11.592], [8.258, 4.146, 8.736], [6.875, 0.624, 7.286], [3.033, 4.495, 7.57], [9.944, 7.774, 7.839], [5.728, 4.049, 13.245], [0.639, 2.946, 11.795], [5.924, 9.937, 6.738], [8.842, 2.826, 7.984], [9.51, 9.287, 9.941], [4.935, 7.755, 5.674], [0.576, 4.932, 6.773], [10.242, 9.147, 5.645], [0.937, 7.581, 10.064], [8.218, 10.235, 9.756], [5.725, 2.704, 9.408], [5.98, 1.523, 8.278], [8.979, 6.73, 10.19], [6.111, 9.671, 11.823], [9.42, 4.18, 10.01], [6.048, 8.392, 12.733], [1.67, 0.915, 8.502], [10.326, 1.927, 6.015], [8.086, 10.448, 8.131], [1.814, 4.271, 9.8], [3.701, 9.146, 15.564], [0.089, 3.853, 19.893], [2.497, 2.704, 18.198], [0.979, 5.054, 24.798], [5.306, 9.56, 16.803], [7.984, 6.499, 23.268], [5.35, 3.904, 19.834], [7.935, 3.908, 20.522], [9.682, 5.558, 20.412], [2.289, 5.832, 17.155], [6.736, 6.285, 18.767], [6.227, 2.663, 22.792], [2.114, 9.586, 16.734], [0.972, 2.61, 24.735], [9.007, 9.193, 17.578], [2.728, 3.906, 24.374], [0.808, 6.385, 21.111], [6.229, 3.913, 24.378], [1.213, 0.746, 16.006], [4.482, 10.304, 24.795], [9.706, 2.264, 20.676], [9.726, 7.906, 22.777], [3.506, 1.019, 18.728], [8.76, 6.455, 16.251], [2.542, 3.377, 14.874], [8.033, 0.457, 17.644], [6.364, 5.482, 20.526], [6.232, 10.633, 22.981], [7.985, 10.311, 24.792], [0.459, 1.895, 17.512], [2.732, 5.377, 22.983], [0.809, 1.261, 21.17], [7.789, 7.575, 17.612], [9.729, 10.632, 22.971], [7.971, 1.218, 21.176], [2.727, 2.656, 22.787], [6.595, 9.34, 18.409], [4.482, 1.247, 23.272], [9.732, 9.16, 24.361], [0.98, 1.244, 23.26], [9.721, 2.66, 22.781], [9.747, 6.489, 18.661], [9.638, 1.192, 18.954], [9.144, 1.727, 16.525], [7.98, 2.618, 24.744], [4.482, 6.495, 23.271], [6.805, 10.696, 16.019], [2.733, 9.158, 24.365], [6.242, 7.911, 22.786], [2.736, 7.904, 22.782], [2.734, 10.629, 22.974], [4.476, 5.056, 24.803], [0.423, 3.909, 16.88], [6.354, 7.876, 16.183], [0.982, 7.863, 24.73], [4.597, 1.208, 20.526], [0.299, 6.135, 16.817], [6.378, 2.306, 20.455], [7.992, 7.867, 24.743], [6.231, 5.384, 22.989], [6.842, 1.764, 18.646], [7.98, 1.251, 23.266], [0.981, 6.49, 23.264], [2.882, 4.038, 16.648], [4.475, 2.613, 24.748], [8.031, 6.53, 21.16], [4.487, 7.864, 24.741], [7.981, 5.061, 24.799], [9.731, 5.378, 22.978], [4.678, 6.348, 21.131], [6.237, 9.161, 24.371], [9.727, 3.907, 24.37], [0.983, 10.304, 24.785], [1.628, 10.759, 18.469], [0.13, 9.183, 20.267], [4.777, 4.321, 16.255], [0.579, 5.975, 14.681], [4.664, 6.544, 14.421], [9.475, 0.562, 13.087], [0.893, 8.094, 16.65], [3.731, 9.44, 18.267], [2.717, 4.431, 20.457], [8.557, 9.034, 14.524], [0.043, 2.825, 14.275], [7.454, 4.991, 11.456], [5.166, 8.924, 20.592], [7.143, 4.006, 17.139], [4.405, 1.049, 17.017], [4.548, 1.842, 14.385]]}, "run_times": ["melt and quench of 2 cells with the learned potential PET-MAD, 64 runs (160 atoms): 1,939 to 7,159 s each on 4 vCPUs (AMD EPYC, Intel Xeon).", "r²SCAN relaxation, 127 runs (160 atoms): 325 to 2,593 s each on 16 vCPUs (AMD EPYC, Intel Xeon).", "HSE06 single point, 4 runs (160 atoms): 514 to 801 s each on 16 vCPUs (AMD EPYC, Intel Xeon)."]}